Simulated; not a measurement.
{"material": "amorphous La₉₅Sc₅ oxynitride with 19% N", "nominal_atomic_percent": {"La": 40.09, "N": 10.98, "O": 46.82, "Sc": 2.11}, "how_its_cells_were_made": "The learned potential PET-MAD-S 1.6 cooled 6 melts of about 100 atoms (starting temperature 3800 to 3900 K) at 83 to 750 K/ps, with its pressure corrected to DFT's, to 45% of their starting temperature, and then to 300 K in a few ps. VASP, in r²SCAN+rVV10 without spin, then relaxed each glass's atoms and volume at 0 K. Springs kept the hot anions from pairing. So fast a quench leaves more disorder than a real glass has, and the composition may really crystallise or unmix.", "cell": "Number 2 of 6. One cell's values scatter about the glass's.", "atoms_in_the_cell": {"La": 39, "N": 11, "O": 45, "Sc": 2}, "structure": {"method": "A learned potential's quench, last relaxed in r²SCAN+rVV10 by our DFT code.", "cubic_cell_side_angstrom": 12.2, "positions_angstrom": {"La": [[5.94, 6.59, 3.9], [4.54, 0.25, 8.1], [4.33, 6.77, 7.37], [0.35, 8.43, 0.04], [8.45, 6.19, 6.44], [3.01, 3.88, 5.14], [0.65, 6.43, 7.47], [10.55, 9.2, 6.74], [6.04, 0.37, 11.62], [8.74, 0.29, 2.11], [5.61, 3.35, 1.75], [2.74, 10.9, 11.65], [10.4, 3.76, 7.66], [3.34, 9.82, 5.63], [6.73, 5.01, 10.2], [2.29, 5.01, 1.95], [12.16, 10.84, 3.33], [1.21, 0.56, 6.34], [12.1, 4.4, 11.32], [5.93, 8.67, 10.18], [2.82, 2.41, 11.59], [1.27, 9.71, 8.82], [9.0, 3.69, 3.26], [6.1, 0.18, 4.54], [6.56, 3.24, 5.67], [8.96, 9.07, 3.39], [3.04, 6.22, 10.92], [9.85, 6.92, 9.62], [6.87, 9.45, 6.53], [3.02, 0.69, 2.82], [11.58, 6.52, 4.07], [12.0, 0.79, 0.51], [5.88, 9.88, 1.8], [8.64, 6.49, 0.7], [11.44, 0.6, 9.4], [8.79, 2.77, 11.83], [0.04, 2.71, 3.4], [9.59, 10.4, 11.71], [9.51, 0.64, 5.94]], "N": [[0.98, 4.77, 3.99], [1.47, 2.58, 1.56], [6.67, 1.33, 6.96], [0.38, 2.01, 10.88], [7.31, 1.8, 1.1], [2.51, 4.98, 7.18], [2.2, 8.69, 10.81], [10.82, 6.41, 6.24], [1.06, 6.25, 0.31], [5.03, 6.5, 9.68], [10.38, 10.62, 1.66]], "O": [[6.0, 5.48, 6.17], [11.69, 11.26, 7.46], [9.75, 5.91, 2.84], [7.68, 7.17, 10.8], [4.12, 5.22, 3.39], [11.66, 8.27, 8.65], [1.87, 1.94, 4.54], [0.15, 2.41, 7.61], [3.92, 4.41, 0.24], [2.19, 8.21, 7.11], [4.56, 11.11, 3.23], [4.9, 2.17, 4.06], [8.65, 8.23, 7.83], [3.75, 0.42, 10.4], [5.3, 8.91, 8.09], [10.33, 2.29, 1.68], [1.51, 11.42, 1.46], [3.02, 1.98, 7.4], [10.32, 8.06, 11.69], [7.45, 10.8, 3.32], [11.34, 0.56, 4.48], [7.24, 4.67, 0.36], [9.85, 4.97, 11.48], [7.53, 10.95, 0.45], [8.91, 10.65, 5.82], [6.96, 4.43, 3.51], [11.25, 8.93, 4.35], [8.55, 5.09, 8.58], [6.98, 2.4, 10.23], [2.6, 11.19, 7.5], [9.54, 1.56, 8.24], [1.86, 11.27, 4.56], [9.03, 3.76, 5.68], [5.17, 11.1, 6.18], [6.67, 11.75, 9.45], [4.89, 10.17, 11.91], [9.86, 0.55, 11.34], [4.32, 1.32, 0.91], [8.2, 1.48, 4.2], [7.18, 7.93, 2.13], [0.09, 10.98, 10.81], [7.84, 7.87, 5.0], [2.14, 4.23, 10.13], [4.95, 8.14, 5.29], [11.63, 5.17, 9.1]], "Sc": [[1.9, 3.37, 8.29], [7.59, 1.19, 8.74]]}}, "density": {"method": "The volume that VASP's r²SCAN+rVV10 gave after the learned potential's quench.", "known_error": "It was 4% from the measured density (root mean square) in 45 oxide glasses and dense films.", "g_per_cm3": 5.84}, "thermal_conductivity": {"method": "Calculated by the harmonic theory of Allen and Feldman, in r²SCAN+rVV10 without spin, by our plane-wave PAW DFT code. That relaxed the cell's atoms again at its volume, to 0.003 eV/Å, and found its force constants by perturbation theory, at 500 eV and Γ. They were interpolated to 4×4×4 wavevectors, with the long-ranged forces of the Born charges. A mode's diffusivity sums its couplings to the others by the heat flux, and we gave that sum's delta function a Gaussian's standard deviation of 0.78 meV, which is four spacings of the lower half of the modes. The modes have Bose–Einstein statistics, and the structure is frozen at every temperature. Anharmonicity, the long free paths of sound waves, any electrons' heat and a film's interfaces are left out.", "known_error": "It usually reads low, and it failed its check on films. For about 55 bulk oxide glasses at room temperature, it gave a median 0.8 of the measured value, and 0.65 to 1.1 for eight in ten. About a quarter of those were measured as diffusivities, which we multiplied by our own heat capacities. For 19 oxide and nitride films the median was 0.8 too, but that range was 0.5 to 1.6, and it predicted the changes between one laboratory's films no better than assuming none. In–Zn and In–Ga–Zn oxides read 0.45 to 0.75, and no oxide of Hf or Zr could be checked. Other temperatures are nearly unchecked, and the cold values can be much lower still, as Si₃N₄'s was at 100 K.", "at_300_k_w_per_m_k": 0.682, "along_x_y_and_z_at_300_k_w_per_m_k": [0.71, 0.683, 0.652], "by_temperature_w_per_m_k": {"100 K": 0.417, "150 K": 0.533, "200 K": 0.606, "250 K": 0.652, "300 K": 0.682, "400 K": 0.716, "500 K": 0.734, "600 K": 0.745}}, "dielectric_response": {"method": "Perturbation theory in r²SCAN+rVV10 by our DFT code, on a shifted 2×2×2 mesh, with the ions' part from the harmonic modes at Γ. One soft mode can dominate that part in a cell.", "known_error": "These weren't themselves checked against measurements. In 356 oxide cells both constants were a median 2% above those of a method in VASP, whose static constant erred by about 25% against measured oxides. That one was 1.6 to 1.8 times too high for five of nine films with much La or Zr, and only 0.4 to 0.6 of the four highest measured constants, those of Nb₂O₅, SrTa₂O₆, LaLuO₃ and a bismuth borate.", "electronic_dielectric_constant": 4.82, "static_dielectric_constant": 24.3, "mean_born_charges_e": {"La": 3.92, "N": -3.38, "O": -2.71, "Sc": 3.13}}, "notes_on_the_results": {"remarks": ["2 of the 6 melts showed Bragg peaks at first, and ended amorphous only when cooled again, faster."]}, "run_times": ["r²SCAN+rVV10 relaxation, perturbation theory with a field and Allen–Feldman sums in our DFT code (97 atoms): 827 s on 16 vCPUs (AMD EPYC)."]}